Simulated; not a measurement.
{"formula": "Sr2Cu4AuSb3", "space_group": "P-4m2", "property": "Bader charges", "method": {"name": "r²SCAN, with Bader's analysis of the density", "program": "our DFT code", "known_error": "In our tests on over 100 crystals, our DFT code's and VASP's mean charges of an element differed by 0.01 e in the median, and by about 0.3 e at most, in perchlorates, where our DFT code's match a calculation with all the electrons."}, "notes": ["Sites are numbered by element in the order of the structure's list, and are given only where an element's atoms differ by 0.05 e or more.", "A Bader charge is not an oxidation state: in a salt it's usually smaller, and in an alloy it also counts how the atoms share the space.", "Our own script averages the atoms' charges, and gives any maximum of the density on a bond between two like atoms of a non-metal or metalloid to those atoms.", "Electrons between the atoms, as in an electride, count as an atom's unless the density has a maximum there.", "The values leave out spin–orbit coupling."], "structure": {"cell": {"a": 4.508, "c": 10.603}, "sites": [["Sr", "2g", 0, 0.5, 0.2487], ["Cu", "1a", 0, 0, 0], ["Cu", "1b", 0.5, 0.5, 0], ["Cu", "2g", 0, 0.5, 0.6255], ["Au", "1c", 0.5, 0.5, 0.5], ["Sb", "1d", 0, 0, 0.5], ["Sb", "2g", 0, 0.5, 0.867]], "relaxed_in": "r²SCAN", "starting_structure": "a calculated one from the Alexandria database"}, "values": {"mean_charges_e": {"Sr": 1.43, "Cu": -0.08, "Au": -0.71, "Sb": -0.61}, "charges_of_unlike_sites_e": {"Sb1": -0.33, "Sb2": -0.75}, "mean_basin_volumes_Å3": {"Sr": 19.1, "Cu": 16.1, "Au": 25.2, "Sb": 29.2}}, "ground_state": {"method": "r²SCAN", "program": "our DFT code", "energy_above_hull_meV_per_atom": 49, "magnetic_order": "none"}, "run_times": {"this_property": ["Our DFT code, r²SCAN single point with Bader charges (10 atoms, 384 k-points): 52 s on 4 vCPUs (AMD EPYC)."]}}